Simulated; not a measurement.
{"formula": "Sr2HoRuO6", "space_group": "P2_1/c", "property": "effective masses", "method": {"name": "r²SCAN without spin–orbit coupling or phonons, as the bare bands' conductivity masses, averaged over each edge's carriers at 300 K", "program": "Our DFT code and BoltzTraP2 26.3.1", "known_error": "We have no test on magnets or on bands as narrow as its holes', whose masses depend strongly on the functional, and whose real carriers often hop as small polarons."}, "notes": ["A carrier's mass is the harmonic mean over directions.", "The distance to the next band is the least at one k-point, among the states within 0.1 eV of the edge.", "Real 4f levels, which are left out, can lie within the gap, and then take the place of a band edge.", "The moments are held in their order, which a real crystal may have lost at 300 K. Another order, even of nearly the same energy, can halve or double a heavy mass.", "Values are capped at 50 mₑ. A heavier mass is only rough, and the interpolation's noise can make it far too light.", "Coordinates of k are in the reciprocal axes of the conventional cell.", "The remaining notes are on the crystal's structure and ground state.", "Ho is calculated as trivalent, with its 4f electrons held in the core, so their moment and levels are left out. Its PAW file is pslibrary's, regenerated with an added f projector that was set by agreement with VASP.", "r²SCAN can choose the wrong magnetic order, or give one to a crystal that really has none."], "caution": "Some of these results are doubtful; see the notes after them.", "structure": {"cell": {"a": 5.757, "b": 5.79, "c": 9.953, "beta": 125.02}, "sites": [["Sr", "4e", 0.2579, 0.0323, 0.7508], ["Ho", "2a", 0, 0, 0], ["Ru", "2d", 0.5, 0, 0.5], ["O", "4e", 0.1955, 0.0161, 0.2659], ["O", "4e", 0.2687, 0.7015, 0.0366], ["O", "4e", 0.3392, 0.2303, 0.038]], "relaxed_in": "r²SCAN", "starting_structure": "a measured one from the Crystallography Open Database"}, "values": {"electron_mass_mₑ": 0.99, "electron_masses_by_direction_mₑ": {"along b": 0.61, "along a": 0.73, "normal to the ab plane": "over 50"}, "electron_density_of_states_mass_mₑ": 1.9, "effective_density_of_conduction_states_at_300_K_per_cm3": 6.7e+19, "conduction_bottom_at": "zone-boundary point k = (0, 0, 0.5)", "distance_to_the_next_conduction_band_of_its_spin_eV": 0.36, "hole_mass_mₑ": 3.4, "hole_masses_by_direction_mₑ": {"along b": 2.2, "along a": 2.5, "normal to the ab plane": "over 50"}, "hole_density_of_states_mass_mₑ": 4.9, "effective_density_of_valence_states_at_300_K_per_cm3": 2.8e+20, "valence_top_at": "zone-boundary point k = (0.5, 0.5, 0)", "distance_to_the_next_valence_band_of_its_spin_eV": 0.15}, "ground_state": {"method": "r²SCAN", "program": "our DFT code", "energy_above_hull_meV_per_atom": 0, "magnetic_order_without_4f_moments": "antiferromagnetic"}, "notes_on_the_results": {"notes": ["Electrons, whose edge lies at the zone-boundary point k = (0, 0, 0.5): 0.61 mₑ along b, 0.73 along a and 170 normal to the ab plane, with a harmonic mean of 0.99. Their density-of-states mass, with all bands and valleys, is 1.92 mₑ. At the edge's own wavevector, the next band of its spin lies 0.57 eV higher. Among the states within 0.1 eV of the edge, that vertical distance falls to about 0.36 eV.", "Holes, whose edge lies at the zone-boundary point k = (0.5, 0.5, 0): 2.16 mₑ along b, 2.46 along a and 130 normal to the ab plane, with a harmonic mean of 3.42. Their density-of-states mass, with all bands and valleys, is 4.95 mₑ. At the edge's own wavevector, the next band of its spin lies 0.27 eV lower. Among the states within 0.1 eV of the edge, that vertical distance falls to about 0.15 eV.", "The gap of these bands, 1.08 eV, is well under HSE06's, 2.37, so their edges may be other states than the real ones, or have other shapes.", "A check of the slopes at some points suggests that the interpolation makes the holes about 7% too light.", "The remaining notes are on the crystal's structure and ground state.", "Without a U, the gap in r²SCAN of a compound with moments on an open d shell can be several times too narrow.", "The ground state leaves out spin–orbit coupling, which is strong on Ru, and can change or remove the moments, and with them the order and any gap."]}, "run_times": {"this_property": ["Our DFT code, r²SCAN single point with band energies, 5 runs (20 atoms, 150 k-points, spin-polarised): from 38 s (bands at 101 k-points) to 66 s (bands at 302 k-points) on 16 vCPUs (AMD EPYC), summing to 4.3 min.", "BoltzTraP2, band interpolation and Boltzmann transport (20 atoms, 10 bands, 624 irreducible k-points): 11 s on 4 vCPUs (AMD EPYC).", "Together these used 70 vCPU-minutes."]}}